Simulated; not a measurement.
{"fragment": "CH3C(N)CH2O", "formula": "C3H5NO", "face": "Cu(111)", "about": "Part of a network of reactions for the thermal atomic layer deposition of Cu on itself. The slab was cut from the crystal at rev-vdW-DF2's lattice (a = 3.608 Å), and is 6.2 Å thick, with its lowest 50% of atoms held. In rev-vdW-DF2's tests of this slab with Cl, CO and an adatom, a finer k-mesh than the energies' moved an energy of adsorption by up to 0.02 eV (1.4%), a wider cell (where the site was the same) by 0.03 eV (2.2%), and more held layers by 0.04 eV (3.0%), where the percentages are of those energies' mean size.", "method": "Plane-wave PAW DFT. rev-vdW-DF2 made the structures and vibrations, from starts that learned potentials proposed, and r²SCAN+rVV10, optB88-vdW and RPBE are single points on those structures. optB88-vdW is close kin to rev-vdW-DF2, so their agreement shows little, and RPBE has no dispersion, so it binds large fragments too weakly. A star marks what is adsorbed. Each fragment is alone in its cell on a clean face, where a film that grows is crowded and rough. Energies are electronic, with no zero-point energy unless they say so. The slab is Cu64, with its lowest 32 atoms held, in a cell of 0.90 nm² by 25 Å, with a dipole correction. Its k-mesh is 2×2 shifted for structures and 4×4 shifted for energies, which are extrapolated from a Gaussian smearing of 0.2 eV. Each energy had a search for lower electronic states. rev-vdW-DF2's also tested for a magnet, and the other methods have spin only where it found one. Free molecules and solids were relaxed in rev-vdW-DF2 too, in cells and meshes of their own, and each method has one cutoff for them and the slab. Atoms count as bonded within 1.22 times the sum of their covalent radii plus 0.1 Å, and hollows of different stacking aren't told apart. Wavenumbers are with the slab held still, so by the reduced mass the stretch of a bond to one of its atoms is too low, by up to about half where that atom is much the lighter.", "search": "The learned potential PET-MAD relaxed 112 starts, which were made by docking it at random sites. It then tried 96 changes to the lowest. Another learned potential relaxed 144 more starts. DFT relaxed 5 of the proposed structures.", "known_errors": ["Against 9 binding energies of H, O and small molecules on Ru, Rh and Ir, derived from measurements, the mean absolute error was 0.33 eV (29% of the mean size) in rev-vdW-DF2, 0.49 (43%) in r²SCAN+rVV10, 0.33 (29%) in optB88-vdW and 0.29 (25%) in RPBE. In rev-vdW-DF2, all of them were too strong. RPBE's error is mostly that of NH₃ and two alkanes, which it binds too weakly or not at all. In rev-vdW-DF2, 7 differences between them of over 0.2 eV (0.61 on average) were 25% off, and 100% had the right sign. So rev-vdW-DF2 missed our pass mark (0.2 eV and 25%, with differences under 50% off and 85% right in sign). Trends between faces are barely tested. No measured case had a halogen, a precursor or a large ligand, or was on Mo or a compound.", "A random 75 early fragments were searched again, about three times as hard and from another seed. In rev-vdW-DF2 that found a state over 0.1 eV lower (3% of a mean formation energy) in 6 of them, by at most 0.8 eV. The larger ones among them had had about 50 to 65 starts on PET-MAD, where later ones have 112."], "first_starts_that_became_something_else_on_PET-MAD": {"CH3C(N)CHO* + H*": 17, "CH3CN* + HCHO*": 2}, "formation_energy_eV": {"reaction": "3 CH4(g) + NH3(g) + H2O(g) → CH3C(N)CH2O* + 6 H2(g)", "rev-vdW-DF2": 3.8, "r²SCAN+rVV10": 3.88, "optB88-vdW": 3.65, "RPBE": 5.51, "range": "1.86 eV, 44% of their mean size (0.23 eV without RPBE)", "signs": "agree"}, "in_rev-vdW-DF2": {"bonded": "N to 3 Cu; O to 2 Cu", "bonds_to_the_slab_Å": {"N6–Cu(s)": [1.94, 1.95, 2.08], "O10–Cu(s)": [1.98, 2.07]}, "own_bonds_Å": {"C1–C5": 1.5, "C5–N6": 1.29, "C5–C7": 1.53, "C7–O10": 1.4}, "bader_charge_e": -1.02, "bader_charges_e": {"C1": 0.01, "C5": 0.66, "N6": -1.27, "C7": 0.55, "O10": -1.1}, "work_function_eV": {"clean": 5.02, "with_it": 4.04}, "d_band_centre_of_the_bonded_atoms_when_clean_eV": -2.44, "largest_move_of_a_slab_atom_Å": 0.17, "wavenumbers_cm-1": "31 66 110 119 180 205 242 299 376 423 478 625 799 851 970 1019 1051 1146 1203 1276 1337 1386 1411 1421 1564 2836 2872 2930 2986 3037", "poses_and_their_eV_above_it_on_the_structures_mesh": [["N to 3 Cu; O to 2 Cu", 0.0], ["N to 3 Cu; O to 2 Cu", 0.03], ["N to 3 Cu; O to 2 Cu", 0.07]], "structure_Å": "C1 0.00 0.00 3.67; H2 -0.86 0.66 3.87; H3 0.89 0.62 3.49; H4 0.15 -0.62 4.56; C5 -0.29 -0.85 2.46; N6 0.15 -0.58 1.29; C7 -1.15 -2.10 2.70; H8 -0.51 -2.80 3.28; H9 -1.99 -1.82 3.36; O10 -1.62 -2.73 1.55; Cu(s) 1.39 0.37 0.14; Cu(s) 0.09 -1.99 -0.07; Cu(s) -1.25 0.32 0.04; Cu(s) -1.19 -4.17 0.12; Cu(s) -2.58 -1.87 0.04"}, "run_times": ["a search for a fragment's poses with the learned potential PET-MAD (74 atoms): 856 s on 16 vCPUs (Intel Xeon).", "relaxations with a learned potential, and not DFT (74 atoms): 34 s on one shared H100.", "rev-vdW-DF2 relaxation of a slab, 6 runs (64 to 74 atoms): 33 to 462 s each on 16 vCPUs (AMD EPYC, Intel Xeon).", "rev-vdW-DF2 single point on a slab, with a search for lower electronic states, 3 runs (64 to 74 atoms): 22 to 493 s each on 16 vCPUs (AMD EPYC).", "r²SCAN+rVV10 single point on a slab, with a search for lower electronic states, 2 runs (64 to 74 atoms): 210 to 228 s each on 16 vCPUs (AMD EPYC).", "optB88-vdW single point on a slab, with a search for lower electronic states, 2 runs (64 to 74 atoms): 73 to 88 s each on 16 vCPUs (AMD EPYC, Intel Xeon).", "RPBE single point on a slab, with a search for lower electronic states, 2 runs (64 to 74 atoms): 50 to 90 s each on 16 vCPUs (AMD EPYC, Intel Xeon).", "rev-vdW-DF2 force constants of an adsorbate by finite differences in the DFT code, 2 runs (74 atoms): 1,157 to 1,346 s each on 16 vCPUs (Intel Xeon)."]}